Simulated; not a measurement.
{"formula": "Tl3Pu2TiTe6", "space_group": "C2/m", "property": "relaxed structure and formation energy", "method": {"name": "r²SCAN+rVV10", "program": "dft", "known_error": "On compounds of Pa to Cm in our tests, with or without rVV10, it missed over 50 measured formation enthalpies by 0.07 to 0.08 eV per atom and 147 volumes by 2.2% on average."}, "notes": ["A learned potential took the relaxation's first steps, and DFT finished it. No distortion of lower symmetry was looked for, except any that an order of spins or orbitals brings, so the crystal may be unstable against one.", "The values with spin–orbit coupling rest on a further run, with no atom moved and the spins started along c. All the others leave it out. With Pa to Cm we haven't tested the coupling's effect on the formation energy against measurement, and it can differ much between functionals and between programs.", "The hull is built from a list of measured and predicted phases of these elements, in the same method. Most of those were relaxed by a learned potential and then loosely by DFT, which in a few left the potential's cell as it was.", "In our tests the cohesive energies of 22 transition metals missed by 0.4 eV per atom on average, and a compound carries its elements' errors in proportion.", "In our tests the cohesive energies of Th to Cm missed by up to 1 eV per atom.", "Without spin–orbit coupling, which lowers free atoms of Tl, Pb, Bi and Po, the cohesive energy is too high.", "The density takes Pu's mass number as 244.", "A label such as Tl1 counts that element's sites, in the structure's order.", "Our list of phases has no other structure of this formula, so none was compared.", "A partly filled 5f shell has several states in r²SCAN, and a calculation can end in one that is up to 0.1 eV per atom above the lowest, with another gap and another ranking of the magnetic orders.", "The moments on plutonium are the spins alone, without the orbital moment, which opposes the spin and is usually as large or larger. The real moments on plutonium, and their order, may be quite different, or they may vanish. With five 5f electrons plutonium's real moment is about 1 μB at most, and with six it is zero, so a larger spin here doesn't mean a larger real moment.", "Plutonium has no stable isotope, so this crystal is radioactive.", "r²SCAN+rVV10 can choose the wrong magnetic order, or give one to a crystal that really has none."], "caution": "Some of these results are doubtful; see the notes after them.", "values": {"formation_energy_eV_per_atom": -0.898, "energy_above_hull_meV_per_atom": 23, "cohesive_energy_eV_per_atom": 3.76, "band_gap_eV": 0.16, "gap_is_direct": false, "least_direct_gap_eV": 0.26, "density_g_per_cm3": 7.95, "volume_Å3_per_atom": 33.34, "magnetic_order": "ferromagnetic", "kind_of_order_is_decided_in_this_method": true, "net_moment_μB_per_formula_unit": 11.0, "formation_energy_with_spin_orbit_eV_per_atom": -0.845, "band_gap_with_spin_orbit_eV": 0.0, "dimensions_of_bonding": 3, "is_polar": false, "nearest_neighbours_Å": {"Ti–Te": 2.87, "Pu–Te": 3.12, "Tl–Te": 3.38}, "neighbours": {"Tl1": "6 Te (4 at 3.38 and 2 at 3.52 Å) [TlTe₆ octahedron, angles 74 to 106°]", "Tl2": "6 Te (4 at 3.40 and 2 at 3.50 Å) [TlTe₆ octahedron, angles 73 to 104°]", "Pu": "6 Te (2 at 3.12, 2 at 3.13 and 2 at 3.14 Å) [PuTe₆ octahedron, angles 80 to 94°]", "Ti": "6 Te (4 at 2.87 and 2 at 2.94 Å) [TiTe₆ octahedron]", "Te1": "1 Ti at 2.94 Å, 2 Pu at 3.13 Å and 3 Tl (2 at 3.40 and 1 at 3.52 Å)", "Te2": "1 Ti at 2.87 Å, 2 Pu at 3.12 and 3.14 Å and 3 Tl (1 at 3.38, 1 at 3.40 and 1 at 3.50 Å)"}, "lowest_mixture_of_other_formulas": [{"formula": "TlPuTe2", "space_group": "R-3m", "share_of_atoms": 0.667, "formation_energy_eV_per_atom": -1.043, "structure_is_from": "Alexandria"}, {"formula": "TlTi5Te8", "space_group": "C2/m", "share_of_atoms": 0.233, "formation_energy_eV_per_atom": -0.818, "structure_is_by_analogy": true}, {"formula": "Tl2Te", "space_group": "C2/c", "share_of_atoms": 0.1, "formation_energy_eV_per_atom": -0.342, "structure_is_from": "the Materials Project"}], "energy_above_that_mixture_meV_per_atom": 23}, "structure": {"cell": {"a": 7.581, "b": 13.209, "c": 8.398, "beta": 107.92}, "sites": [["Tl", "2a", 0, 0, 0], ["Tl", "4g", 0, 0.3231, 0], ["Pu", "4h", 0, 0.1634, 0.5], ["Ti", "2d", 0, 0.5, 0.5], ["Te", "4i", 0.264, 0, 0.7204], ["Te", "8j", 0.2228, 0.3454, 0.7074]], "relaxed_in": "r²SCAN+rVV10", "before_relaxation": {"source": "a calculated one from the Alexandria database", "space_group": "C2/m", "cell": {"a": 7.549, "b": 13.031, "c": 8.526, "beta": 107.11}, "sites": [["Tl", "2a", 0, 0, 0], ["Tl", "4g", 0, 0.3251, 0], ["Pu", "4h", 0, 0.1651, 0.5], ["Ti", "2d", 0, 0.5, 0.5], ["Te", "4i", 0.2618, 0, 0.7135], ["Te", "8j", 0.2231, 0.345, 0.7058]]}}, "notes_on_the_results": {"notes": ["Through its 6 Te, each Tl shares edges with 6 Tl, 4 Pu and 2 Ti, and corners with 4 Pu and 2 Ti. Through its 6 Te, Pu shares edges with 6 Tl, 3 Pu and 3 Ti, and corners with 6 Tl. Through its 6 Te, Ti shares edges with 6 Tl and 6 Pu, and corners with 6 Tl.", "The formation energy is relative to hcp Tl, distorted δ-Pu (not its usual form, antiferromagnetic in r²SCAN+rVV10, unlike the real metal), ω-Ti (lower in r²SCAN+rVV10 than its usual form) and trigonal Te.", "The band gap runs from the top of the valence bands at the zone-boundary point k = (0, 0, 0.5) in the minority spin to the bottom of the conduction bands at the zone-boundary point k = (0, 0, 0.5) in the other. The least direct gap within one spin lies at the zone-boundary point k = (0, 0, 0.5). Here k is in the reciprocal axes of the conventional cell.", "With spin–orbit coupling it has no gap, as the valence and conduction bands, of both spins together, overlap by at least 0.04 eV.", "Calculated moments can open a gap as narrow as this crystal's in one that is really a metal, as r²SCAN's do in TaSe₂, though a real gap may also be wider."]}, "run_times": {"relaxation_and_ground_state": ["The learned potential PET-OMat, first guess at the structure, which DFT may not use (12 atoms): 8 s on 4 vCPUs (Intel Xeon).", "r²SCAN+rVV10 single point (12 atoms, 3×3×3 k-mesh, spin-polarised): 3.1 min on 4 vCPUs (Intel Xeon).", "r²SCAN+rVV10 single point, 17 runs (spin-polarised): from 33 s (12 atoms, 40 k-points, light settings) to 5.6 min (24 atoms, 20 k-points, light settings) on 16 vCPUs (Intel Xeon), summing to 28 min.", "r²SCAN+rVV10 relaxation, 5 runs (spin-polarised): from 3.2 min (12 atoms, 100 k-points, 2 steps) to 23 min (24 atoms, 32 k-points, 8 steps) on 16 vCPUs (Intel Xeon), summing to 45 min.", "r²SCAN+rVV10 relaxation (24 atoms, 72 k-points, spin-polarised, 2 steps): 25 min on 32 vCPUs (Intel Xeon).", "r²SCAN+rVV10 relaxation, with its SCF unconverged (24 atoms, 72 k-points, spin-polarised): 15 min on 16 vCPUs (Intel Xeon).", "r²SCAN+rVV10 single point with band energies, 3 runs (12 atoms, spin-polarised): from 85 s (40 k-points, bands at 14 k-points) to 3.1 min (144 k-points, bands at 118 k-points) on 16 vCPUs (Intel Xeon), summing to 6.6 min.", "r²SCAN+rVV10+SOC single point with band energies (12 atoms, 40 k-points, bands at 14 k-points): 7.2 min on 16 vCPUs (Intel Xeon).", "Together these used 41 vCPU-hours."]}}